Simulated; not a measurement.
{"material": "amorphous Hf₆₁Ti₁₇Nb₁₂Ta₁₀ oxide", "family": "amorphous high-κ oxides", "design": {"base": "Hf", "second": "Nb", "second_percent": 12, "third": "Ti", "third_percent": 17, "fourth": "Ta", "fourth_percent": 10, "nitrogen": 0}, "nominal_atomic_percent": {"Hf": 19.61, "Nb": 3.86, "O": 67.85, "Ta": 3.22, "Ti": 5.47}, "method": "One cell of this glass, which learned potentials quenched from the melt and DFT then relaxed. One cell's values scatter about the glass's. Springs kept the hot anions from pairing. So fast a quench leaves more disorder than a real glass has, and the composition may really crystallise or unmix. VASP then calculated the cells in r²SCAN+rVV10 at one k-point, without spin. A cell counts as relaxed if no force is over 0.15 eV/Å. A learned potential proposes how the ions follow a strain or a field, and directions in which it slides are pinned. That can leave one cell's modulus a fifth too high. The moduli are Voigt's averages, an upper bound. Neighbours are counted within 1.32 times the cation's usual distance to its three nearest anions, and their means are over the cations. The mean bond length averages each kind of bond's median. The formation energy is from the elements' crystals and molecules, whose runs had their own cutoff and k-meshes, with no correction. The electrons' responses are plain r²SCAN's. The spectrum is of independent electrons on a finer mesh, with the empty bands raised by HSE06's shift. Tauc's line is fitted where α is 30,000 to 200,000 per cm, and no gap is given where it ends well below the cells' lowest transitions. The index is at 633 nm, from ε∞ in a finite field, with that spectrum's dispersion.", "check_against_measurements": {"summary": "Against measurements on dense films and bulk glasses of oxides and oxynitrides, this method's mean error, and its root-mean-square error in a change, were: density 1% low and 5% (45 cases); Young's modulus 18% low and 21% (29 cases); index 1% high and 3% (34 cases); dielectric constant κ 3% low and 37% (76 cases); Tauc gap 13% low and 23% (31 cases, and 1 with no value). Over amorphous materials of all sorts, they were 1% high and 2% for 50 bond lengths, and 1% high and 13% for 53 coordination numbers. No formation energy or thermal conductivity was compared.", "properties": {"density": {"bar": "met", "least_change_taken_as_resolved": "12%"}, "Young's modulus": {"bar": "missed, with an error in a change of 21% (23% among films), against a bar of 11% and 64% for predicting no change", "least_change_taken_as_resolved": "26%"}, "refractive index": {"bar": "missed, with an error in a change of 4.1% among films, against a bar of 3.5% and 19% for predicting no change", "least_change_taken_as_resolved": "7%"}, "dielectric constant κ": {"bar": "missed, with an error in a change of 37% (45% among films), against a bar of 15% and 90% for predicting no change", "least_change_taken_as_resolved": "57%"}, "Tauc gap": {"bar": "missed, with an error in a change of 23%, against a bar of 9% and 39% for predicting no change", "least_change_taken_as_resolved": "26%"}, "mean bond length": {"bar": "missed, with an error in a change of 2.7% among films, against a bar of 2% and 22% for predicting no change", "least_change_taken_as_resolved": "4%"}, "mean coordination number": {"bar": "missed, with an error in a change of 13% (15% among films), against a bar of 10% and 69% for predicting no change", "least_change_taken_as_resolved": "17%"}}}, "atoms_in_the_cell": {"Hf": 20, "Nb": 4, "O": 70, "Ta": 4, "Ti": 5}, "density_g_per_cm3": 7.661, "youngs_modulus_gpa": 121.916, "mean_coordination": 6.121, "mean_bond_length_angstrom": 2.052, "formation_energy_ev_per_atom": -3.44, "static_dielectric_constant": 19.129, "refractive_index": 2.147, "tauc_gap_ev": 4.435, "bulk_modulus_gpa": 113.383, "shear_modulus_gpa": 46.153, "electronic_dielectric_constant": 4.437, "hse06_gap_between_levels_at_gamma_ev": 4.232, "failures": [], "structure_from_the_learned_potential": {"cubic_cell_side_angstrom": 10.952, "positions_angstrom": {"Hf": [[9.367, 0.068, 0.582], [3.867, 2.814, 0.382], [2.309, 10.635, 1.873], [9.169, 5.535, 10.782], [0.638, 7.889, 4.409], [0.502, 8.372, 0.978], [8.04, 7.187, 6.632], [9.665, 5.515, 3.215], [10.917, 2.488, 8.669], [4.518, 4.763, 3.421], [10.881, 5.911, 7.646], [8.151, 10.814, 6.375], [2.89, 6.804, 6.645], [6.528, 8.307, 10.248], [3.413, 9.393, 9.398], [8.538, 8.762, 3.717], [6.193, 0.627, 10.608], [6.336, 2.009, 5.192], [0.455, 2.631, 0.89], [1.412, 5.474, 1.724]], "Nb": [[3.259, 6.071, 9.75], [8.88, 1.013, 3.537], [7.092, 3.091, 8.746], [5.235, 4.621, 6.62]], "O": [[8.945, 10.265, 8.123], [10.369, 8.466, 2.833], [7.545, 9.996, 10.828], [1.815, 6.003, 8.43], [3.965, 9.648, 2.979], [2.389, 9.406, 0.142], [7.19, 1.291, 9.047], [1.836, 8.375, 2.559], [0.651, 6.038, 3.561], [9.269, 4.22, 4.629], [2.405, 1.087, 6.306], [9.003, 2.671, 8.067], [9.523, 7.193, 4.843], [6.642, 8.935, 2.896], [0.919, 9.543, 5.623], [0.602, 9.398, 8.614], [7.669, 8.94, 5.678], [0.121, 0.834, 7.485], [0.995, 6.59, 6.092], [5.809, 3.981, 4.731], [2.916, 3.455, 3.884], [2.311, 1.461, 0.939], [2.907, 8.615, 7.559], [10.105, 1.587, 2.216], [10.149, 6.716, 9.435], [4.132, 4.709, 10.521], [10.536, 6.43, 1.192], [6.382, 6.106, 6.477], [0.027, 4.048, 2.228], [5.223, 3.46, 8.325], [8.684, 10.419, 2.386], [8.561, 1.798, 5.465], [7.084, 3.497, 6.755], [10.572, 1.319, 10.404], [5.27, 0.386, 1.465], [8.132, 6.864, 2.88], [4.88, 3.087, 2.103], [9.983, 7.779, 7.208], [7.662, 6.892, 0.257], [2.879, 0.094, 8.398], [8.935, 5.393, 7.076], [10.933, 3.905, 7.095], [4.358, 2.581, 6.263], [5.217, 6.85, 3.558], [5.388, 7.896, 0.945], [9.906, 9.077, 10.756], [3.173, 6.027, 2.484], [2.03, 0.696, 3.603], [10.652, 3.898, 10.294], [7.83, 4.497, 9.704], [6.054, 2.868, 10.848], [7.863, 1.525, 0.806], [7.723, 7.924, 8.549], [6.139, 5.095, 2.002], [4.301, 1.505, 9.825], [4.756, 1.041, 4.153], [9.504, 10.563, 4.725], [4.153, 5.711, 7.884], [7.047, 0.218, 4.166], [2.106, 3.877, 0.723], [8.529, 4.398, 1.515], [1.943, 6.742, 0.096], [0.385, 10.408, 1.409], [4.415, 7.542, 9.626], [2.139, 2.75, 8.62], [7.411, 2.466, 3.245], [6.405, 0.652, 6.648], [5.292, 9.936, 9.67], [3.858, 5.378, 5.448], [2.855, 7.781, 4.803]], "Ta": [[6.961, 3.287, 1.575], [3.098, 1.789, 4.662], [9.771, 8.756, 8.83], [1.392, 10.482, 7.14]], "Ti": [[6.459, 6.971, 2.05], [5.634, 10.494, 2.999], [3.56, 1.908, 8.06], [3.64, 7.785, 3.206], [9.121, 3.675, 6.352]]}}, "structure_relaxed_by_dft": {"cubic_cell_side_angstrom": 10.93, "positions_angstrom": {"Hf": [[9.36, 0.054, 0.579], [3.855, 2.799, 0.369], [2.311, 10.6, 1.869], [9.148, 5.521, 10.769], [0.652, 7.884, 4.401], [0.503, 8.348, 0.975], [8.029, 7.183, 6.621], [9.66, 5.515, 3.205], [10.875, 2.489, 8.666], [4.521, 4.758, 3.413], [10.861, 5.891, 7.629], [8.13, 10.808, 6.374], [2.872, 6.764, 6.614], [6.495, 8.277, 10.232], [3.403, 9.348, 9.363], [8.528, 8.758, 3.717], [6.181, 0.602, 10.579], [6.316, 2.014, 5.177], [0.46, 2.618, 0.898], [1.426, 5.463, 1.713]], "Nb": [[3.264, 6.047, 9.721], [8.868, 1.019, 3.537], [7.062, 3.069, 8.747], [5.234, 4.611, 6.609]], "O": [[8.899, 10.244, 8.127], [10.349, 8.443, 2.819], [7.531, 9.961, 10.814], [1.8, 5.957, 8.416], [3.968, 9.639, 2.971], [2.385, 9.387, 0.137], [7.191, 1.268, 9.026], [1.844, 8.377, 2.553], [0.666, 6.039, 3.546], [9.256, 4.204, 4.611], [2.371, 1.122, 6.299], [8.97, 2.695, 8.072], [9.509, 7.191, 4.839], [6.63, 8.921, 2.913], [0.925, 9.524, 5.628], [0.596, 9.4, 8.597], [7.663, 8.933, 5.674], [0.048, 0.849, 7.437], [0.973, 6.576, 6.072], [5.835, 3.99, 4.709], [2.906, 3.449, 3.825], [2.31, 1.452, 0.943], [2.924, 8.545, 7.554], [10.104, 1.585, 2.222], [10.115, 6.696, 9.416], [4.143, 4.698, 10.511], [10.515, 6.406, 1.197], [6.368, 6.104, 6.475], [0.037, 4.045, 2.222], [5.192, 3.447, 8.301], [8.646, 10.418, 2.38], [8.55, 1.805, 5.471], [7.055, 3.491, 6.752], [10.563, 1.316, 10.383], [5.268, 0.408, 1.468], [8.123, 6.865, 2.88], [4.89, 3.09, 2.077], [9.97, 7.763, 7.203], [7.637, 6.879, 0.274], [2.878, 0.074, 8.356], [8.916, 5.383, 7.042], [10.912, 3.884, 7.078], [4.344, 2.59, 6.218], [5.212, 6.829, 3.571], [5.371, 7.914, 0.974], [9.892, 9.05, 10.746], [3.188, 6.022, 2.466], [2.026, 0.683, 3.596], [10.614, 3.896, 10.27], [7.794, 4.497, 9.694], [6.038, 2.839, 10.797], [7.861, 1.535, 0.787], [7.707, 7.901, 8.544], [6.136, 5.09, 1.999], [4.289, 1.487, 9.788], [4.745, 1.042, 4.135], [9.49, 10.55, 4.723], [4.136, 5.692, 7.869], [7.045, 0.209, 4.19], [2.102, 3.867, 0.696], [8.523, 4.39, 1.525], [1.944, 6.738, 0.091], [0.378, 10.387, 1.402], [4.436, 7.517, 9.629], [2.121, 2.73, 8.625], [7.388, 2.434, 3.224], [6.376, 0.667, 6.643], [5.276, 9.915, 9.645], [3.844, 5.34, 5.423], [2.853, 7.752, 4.787]], "Ta": [[6.949, 3.274, 1.552], [3.085, 1.8, 4.646], [9.732, 8.73, 8.824], [1.356, 10.497, 7.135]], "Ti": [[6.46, 6.962, 2.052], [5.636, 10.486, 3.003], [3.545, 1.898, 8.041], [3.654, 7.775, 3.191], [9.1, 3.666, 6.333]]}}, "run_times": ["melt and quench on the learned potential PET-MAD-S 1.6 (with VASP's single points, to correct its pressure), 6 runs (99 to 103 atoms): 6,605 to 9,745 s each on 4 vCPUs (AMD EPYC).", "r²SCAN+rVV10 relaxation in VASP, 6 runs (99 to 103 atoms): 577 to 2,029 s each on 16 vCPUs (AMD EPYC).", "r²SCAN response to a field in VASP, 4 runs (99 to 103 atoms): 1,761 to 3,151 s each on 16 vCPUs (AMD EPYC, Intel Xeon).", "r²SCAN+rVV10 force constants in VASP, 4 runs (99 to 103 atoms): 647 to 3,408 s each on 16 vCPUs (AMD EPYC, Intel Xeon).", "r²SCAN+rVV10 elastic constants in VASP, 6 runs (99 to 103 atoms): 1,061 to 3,036 s each on 16 vCPUs (AMD EPYC).", "HSE06 levels in VASP, 4 runs (99 to 103 atoms): 232 to 411 s each on 16 vCPUs (AMD EPYC).", "r²SCAN optical spectrum in VASP, 4 runs (99 to 103 atoms): 620 to 3,071 s each on 16 vCPUs (AMD EPYC)."]}